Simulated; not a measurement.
{"title": "On fluorinated α-Al₂O₃(0001), with 10.2 F per nm², one Al atom takes 1 PEt₃", "sort": "ligand addition", "process": "A model of a step in thermal atomic layer etching. Materials and reagents are varied systematically, so this pair needn't be a known or workable etch.", "surface": "fluorinated α-Al₂O₃(0001), with 10.2 F per nm². The reacting atom is one of the top Al atoms, chosen for its bonds to F. As prepared it has 2 O and 2 F as neighbours, of which 1 F is terminal. But the starting surface here is a rebuilt form that a search found, 0.97 eV below the prepared one in r²SCAN+rVV10, in which the Al atom has moved 5.5 Å and has 3 F and 3 O as neighbours.", "notation": "Each energy is that of its equation's right side less the left, so it's negative where energy is released. What isn't in square brackets is a gas. PEt₃ is triethylphosphine.", "series": [{"series": "On fluorides and fluorinated surfaces, a metal atom takes 1 PEt₃", "what_changes": "the surface", "here": "fluorinated α-Al₂O₃(0001), with 10.2 F per nm²"}, {"series": "On fluorinated α-Al₂O₃(0001), with 10.2 F per nm², one Al atom takes 1 of a neutral base", "what_changes": "the ligand", "here": "PEt₃"}, {"series": "On fluorinated α-Al₂O₃(0001), with 10.2 F per nm², one Al atom takes one PEt₃ after another", "what_changes": "their number", "here": 1}], "method": {"slab": "The slab was cut from the bulk crystal, with 4 Al–O₃–Al layers, of which the lowest is held. Some of the top layer's O were each exchanged for two F, at places that were sought with the learned potential PET-MAD and ranked in r²SCAN+rVV10. Its back has the same ending, which is held too. For this record DFT relaxed all but the 42 held atoms of the slab's 154 (Al₅₆O₇₀F₂₈), in a periodic cell of 12.58 by 12.58 Å at 120° (1.37 nm²) that is 30 Å high.", "dft": "Plane-wave PAW DFT in our DFT code, with a cutoff of 570 eV (around which the plane waves fade out), the Γ point alone, Gaussian smearing of 0.02 eV and a dipole correction. Each gas is one molecule in a box, at the same cutoff. Structures were converged on r²SCAN+rVV10's own forces, to 0.03 eV/Å unless a doubt says otherwise, by our optimiser, in which a learned potential only chooses the next point. Each energy is then a single point with a search for lower electronic states, magnetic ones included. The values in HSE06-D3(BJ), rev-vdW-DF2, RPBE and ωB97M-V are such single points on r²SCAN+rVV10's structures, and not those methods' own minima or saddles. RPBE has no dispersion term, so can put a state that dispersion binds, as it does a large adsorbed molecule, far too high.", "search": "Each changed surface was searched with the potential PET-MAD-S 1.6, learned from r²SCAN without spin, with D3(BJ) added, in 528 to 672 relaxations from random starts, short hot dynamics, ligands placed anew and hops of anions. Only forms in which every ligand is whole and bonded to the reacting atom, and no other metal atom has moved by over 1.6 Å, were counted. Those counts include a deeper search, from new starts and with more moves of anions, for the starting surface, the surface with 1 PEt₃ on its Al atom and the surface without its Al atom and 3 F. The prepared surface stays the start unless DFT puts another form over 0.1 eV lower. A further search began from a form of the state before that DFT had relaxed. The vacancy was also searched without the limit on moves, which found nothing over 0.1 eV below the given form. More starts were then made from these states' forms and their relatives' (with other ligands, or more or fewer, on this slab or a like one), and most were first relaxed and ranked with a second learned potential. Such a start led DFT to the given form of [the starting surface] and [the surface without its Al atom and 3 F]. This record's counts and times leave out that ranking, and the starts that weren't kept. Molecules' shapes and spins were searched with the learned potential OrbMol-v2. DFT relaxed the lowest one or few of each, and its own lowest is given. A lower form may exist."}, "known_errors": ["This sort of step hasn't been checked against measurements on surfaces.", "A search with twice the effort and another seed led DFT to a form of one of the changed surfaces over 0.1 eV lower in 11 of 46 repeated cases (by up to 1.33 eV). Those repeats were made without any deeper search. On halides, slabs with 1.5 to 2.1 times the atoms changed 12 cases' energies by 0.076 eV on average (2.1% of their mean size), and by at most 0.22. VASP, on the same structures and where it found the same total moments, changed 26 cases' energies by 0.035 eV on average (1.3% of their mean size), and by at most 0.18. A finer k-mesh changed 24 cases' energies by 0.007 eV on average (0.2% of their mean size), and by at most 0.08.", "With two or more ligands on the atom, one search alone can miss a far lower form. ", "Molecules and crystals passed our check of the changes between like cases, against measured or tabulated enthalpies, which include the vibrations that these energies lack. r²SCAN+rVV10's mean errors, with their shares of the enthalpies' mean size, were 0.17 eV (5%) for 19 sublimations of halides, 0.10 eV (9%) for 13 gaseous dimers and adducts, 0.31 eV (33%) for 9 gas reactions that each exchange two to four F for Cl (half of it from InF₃ alone) and 0.33 eV (35%) for 4 reactions that form gaseous acetylacetonates. In the first two groups its values mostly lie above the enthalpies. On r²SCAN+rVV10's structures the four shares were 4, 8, 50 and 52% in HSE06-D3(BJ); 11, 10, 39 and 46% in rev-vdW-DF2; 43, 42, 41 and 53% in RPBE; 4, 5, 35 and 24% in ωB97M-V.", "Energies are electronic ones, extrapolated to no smearing, with no zero-point, thermal or entropy terms and no spin–orbit coupling. They hold for this slab and coverage, and the slab's size wasn't varied for this case.", "These are differences between minima. No barrier was calculated, nor any decomposition of the ligands, and each gas is the one written molecule, though some would condense or form larger ones."], "values": [{"quantity": "energy to take up the last ligand", "definition": "[the starting surface] + PEt₃ → [the surface with 1 PEt₃ on its Al atom]", "eV": {"r²SCAN+rVV10": -2.13, "HSE06-D3(BJ)": -2.24, "rev-vdW-DF2": -1.91, "RPBE": -0.85, "ωB97M-V": -2.06}, "agreement": "The 4 methods with dispersion agree on the sign, and span 0.33 eV, or 15% of r²SCAN+rVV10's value. RPBE, without dispersion, has the same sign as r²SCAN+rVV10."}, {"quantity": "energy for the atom to leave with its ligands", "definition": "[the surface with 1 PEt₃ on its Al atom] → [the surface without its Al atom and 3 F] + AlF₃(PEt₃)", "eV": {"r²SCAN+rVV10": 4.79, "HSE06-D3(BJ)": 4.75, "rev-vdW-DF2": 4.19, "RPBE": 2.35, "ωB97M-V": 4.71}, "agreement": "The 4 methods with dispersion agree on the sign, and span 0.60 eV, or 13% of r²SCAN+rVV10's value. RPBE, without dispersion, has the same sign as r²SCAN+rVV10."}, {"quantity": "energy for the atom to leave as its plain halide", "definition": "[the starting surface] → [the surface without its Al atom and 3 F] + AlF₃", "eV": {"r²SCAN+rVV10": 4.46, "HSE06-D3(BJ)": 4.29, "rev-vdW-DF2": 3.89, "RPBE": 2.86, "ωB97M-V": 4.3}, "agreement": "The 4 methods with dispersion agree on the sign, and span 0.57 eV, or 13% of r²SCAN+rVV10's value. RPBE, without dispersion, has the same sign as r²SCAN+rVV10."}, {"quantity": "energy of the whole removal from this site", "definition": "[the starting surface] + PEt₃ → [the surface without its Al atom and 3 F] + AlF₃(PEt₃)", "eV": {"r²SCAN+rVV10": 2.66, "HSE06-D3(BJ)": 2.51, "rev-vdW-DF2": 2.28, "RPBE": 1.51, "ωB97M-V": 2.65}, "agreement": "The 4 methods with dispersion agree on the sign, and span 0.38 eV, or 14% of r²SCAN+rVV10's value. RPBE, without dispersion, has the same sign as r²SCAN+rVV10."}], "notes": ["With 1 PEt₃, 1 of the surface's own F has gone to a new site, and that state's energy includes this, on which the methods can differ much."], "states": {"about": "All of these are r²SCAN+rVV10's, unless a key names another method. An atom's number is its place in the cell, and a bonded neighbour is any atom within about 1.3 times the sum of the covalent radii. A slab's gap and edges are those of the whole thin slab at its k-points, surface states and underside included, so they aren't the material's own. Where a molecule has no bound empty level, its LUMO is a state of its box. The dipole is the whole cell's, and is positive where its positive end is on top. Numbers differ from state to state. Positions are those of the reacting atom, its ligands and their bonded neighbours, or of the atoms around a vacancy, with the vacuum along +z.", "each": [{"state": "the starting surface", "formula": "Al₅₆O₇₀F₂₈", "other_starts_relaxed_by_dft_lie_higher_by_eV": [0.2, 0.27, 0.4, 0.97], "bonded_neighbours_Å": {"Al144": "F136 1.73, F149 1.85, F150 1.91, O127 1.89, O125 1.92, O121 1.93"}, "bonds_that_tie_it_to_the_surface_Å": {"Al144": [1.73, 1.85, 1.89, 1.91, 1.92, 1.93]}, "bader_charges_e": {"Al144": 2.62}, "gap_eV": {"r²SCAN+rVV10": 5.84, "HSE06-D3(BJ)": 6.89}, "band_edges_from_the_vacuum_eV": {"r²SCAN+rVV10": {"highest_filled": -8.89, "lowest_empty": -3.05}, "HSE06-D3(BJ)": {"highest_filled": -9.8, "lowest_empty": -2.9}}, "dipole_e_Å": 0.89, "positions_Å": "O121 10.51 3.51 14.92; O125 9.64 1.13 14.73; O127 12.09 1.51 14.76; F136 9.49 2.67 16.96; Al144 10.77 1.96 16.04; F149 10.54 0.27 16.77; F150 12.40 2.51 16.88"}, {"state": "the surface with 1 PEt₃ on its Al atom", "formula": "Al₅₆PC₆H₁₅O₇₀F₂₈", "other_starts_relaxed_by_dft_lie_higher_by_eV": [0.12, 1.29, 1.33, 1.43, 1.51], "bonded_neighbours_Å": {"Al144": "F136 1.79, F152 1.95, O127 1.86, O121 1.94, O125 2.01, P155 2.49"}, "bonds_that_tie_it_to_the_surface_Å": {"Al144": [1.79, 1.86, 1.94, 1.95, 2.01]}, "ligands'_bonds_to_metal_atoms_Å": ["PEt₃: P155–Al144 2.49"], "rise_from_its_starting_place_Å": 0.09, "bader_charges_e": {"Al144": 2.55, "P155": 1.33, "sum over the ligands": 0.15}, "gap_eV": {"r²SCAN+rVV10": 6.0, "HSE06-D3(BJ)": 6.74}, "band_edges_from_the_vacuum_eV": {"r²SCAN+rVV10": {"highest_filled": -7.46, "lowest_empty": -1.46}, "HSE06-D3(BJ)": {"highest_filled": -8.04, "lowest_empty": -1.3}}, "dipole_e_Å": 1.8, "positions_Å": "O121 10.51 3.50 14.92; O125 9.68 1.15 14.71; O127 12.22 1.41 15.08; F136 9.27 2.58 16.85; Al144 10.81 2.01 16.13; F152 10.41 0.23 16.82; P155 11.99 3.13 18.01; C156 13.65 3.89 17.75; C157 14.65 3.73 18.89; C158 10.97 4.57 18.50; C159 11.51 5.35 19.70; C160 12.02 2.05 19.49; C161 10.62 1.69 19.98; H162 13.45 4.95 17.56; H163 14.10 3.52 16.82; H164 15.57 4.25 18.63; H165 14.27 4.17 19.82; H166 14.88 2.68 19.07; H167 10.92 5.23 17.63; H168 9.95 4.23 18.67; H169 12.49 5.78 19.50; H170 10.83 6.18 19.92; H171 11.57 4.73 20.60; H172 12.58 2.57 20.27; H173 12.59 1.17 19.23; H174 10.07 2.56 20.33; H175 10.70 0.99 20.81; H176 10.03 1.21 19.20"}, {"state": "PEt₃", "formula": "PC₆H₁₅", "other_starts_relaxed_by_dft_lie_higher_by_eV": [0.1], "bader_charges_e": {"P1": 1.51}}, {"state": "the surface without its Al atom and 3 F", "formula": "Al₅₅O₇₀F₂₅", "other_starts_relaxed_by_dft_lie_higher_by_eV": [0.55, 0.56, 0.66, 0.76, 0.76, 0.93], "bonded_neighbours_Å": {"O125": "Al143 1.69, Al119 1.81, Al106 1.92", "O127": "Al144 1.74, Al113 1.78, Al106 1.87", "O121": "Al141 1.74, Al117 1.78, Al106 1.86", "Al141": "F147 1.64, F134 1.88, O133 1.74, O121 1.74", "Al143": "O125 1.69, O120 1.70, O129 1.71", "F148": "Al144 1.64", "Al119": "O133 1.77, O125 1.81, O88 1.90, O101 1.94, O98 2.00, F136 1.81", "F136": "Al119 1.81, Al110 1.83"}, "gap_eV": {"r²SCAN+rVV10": 5.66, "HSE06-D3(BJ)": 6.65}, "dipole_e_Å": 0.97, "positions_Å": "Al119 8.04 1.61 13.92; O121 10.47 3.60 14.77; O125 9.54 1.13 14.81; O127 12.18 1.55 14.78; F136 6.96 0.37 14.67; Al141 8.96 3.99 15.53; Al143 9.84 -0.53 15.00; F148 13.44 2.67 17.14"}, {"state": "AlF₃(PEt₃)", "formula": "AlPC₆H₁₅F₃", "other_starts_relaxed_by_dft_lie_higher_by_eV": [0.09], "bonded_neighbours_Å": {"Al1": "F3 1.66, F4 1.66, F2 1.66, P5 2.42"}, "bader_charges_e": {"Al1": 2.56, "F2": -0.89, "F3": -0.89, "F4": -0.89, "P5": 1.47}, "homo_lumo_gap_eV": {"r²SCAN+rVV10": 6.75, "HSE06-D3(BJ)": 7.11}, "positions_Å": "Al1 7.56 11.28 10.23; F2 8.85 11.41 11.26; F3 6.16 10.69 10.92; F4 7.36 12.54 9.16; P5 8.25 9.45 8.81; C6 9.54 8.45 9.63; C7 9.06 7.85 10.95; C8 6.88 8.31 8.41; C9 7.26 7.05 7.64; C10 8.96 9.99 7.22; C11 10.05 11.05 7.40; H12 10.38 9.13 9.81; H13 9.90 7.68 8.94; H14 9.87 7.31 11.44; H15 8.71 8.63 11.62; H16 8.24 7.15 10.79; H17 6.40 8.06 9.36; H18 6.15 8.90 7.86; H19 7.72 7.29 6.68; H20 6.38 6.44 7.44; H21 7.96 6.43 8.20; H22 9.34 9.12 6.68; H23 8.13 10.39 6.64; H24 9.65 11.92 7.91; H25 10.89 10.67 7.97; H26 10.42 11.37 6.43"}, {"state": "AlF₃", "formula": "AlF₃", "bonded_neighbours_Å": {"Al1": "F4 1.63, F3 1.63, F2 1.63"}, "bader_charges_e": {"Al1": 2.6, "F4": -0.87}}]}, "run_times": ["r²SCAN+rVV10 relaxation in our DFT code, with the learned potential PET-MAD choosing the steps, 27 runs (150 to 176 atoms): 47 to 509 s each on 16 vCPUs (AMD EPYC, AMD EPYC 9755, Intel Xeon, Intel Xeon 6975P-C).", "r²SCAN+rVV10 single point in our DFT code, with a search for lower electronic states, 26 runs (150 to 176 atoms): 54 to 271 s each on 16 vCPUs (AMD EPYC, AMD EPYC 9755, Intel Xeon, Intel Xeon 6975P-C).", "search for low forms with the learned potential PET-MAD and D3(BJ), 9 runs (150 to 176 atoms): 1,798 to 7,473 s each on 16 vCPUs (AMD EPYC, Intel Xeon).", "search for low forms with the learned potential PET-MAD and D3(BJ), 2 runs (154 atoms): 2,964 to 3,187 s each on 32 vCPUs (AMD EPYC, Intel Xeon).", "rev-vdW-DF2 single point in our DFT code, with a search for lower electronic states, 4 runs (150 to 176 atoms): 95 to 135 s each on 16 vCPUs (AMD EPYC 9755, Intel Xeon).", "RPBE single point in our DFT code, with a search for lower electronic states, 4 runs (150 to 176 atoms): 62 to 79 s each on 16 vCPUs (AMD EPYC 9755, Intel Xeon).", "HSE06-D3(BJ) single point in our DFT code, with a search for lower electronic states, 4 runs (150 to 176 atoms): 13 to 21 s each on one H100.", "ωB97M-V single point in our DFT code, with a search for lower electronic states, 4 runs (150 to 176 atoms): 32 to 36 s each on one H100.", "search for a molecule's low forms with the learned potential OrbMol-v2, 3 runs (4 to 26 atoms): 21 to 93 s each on 8 vCPUs (AMD EPYC, Intel Xeon).", "r²SCAN+rVV10 relaxation of a molecule in our DFT code, with the learned potential OrbMol-v2 choosing the steps, 5 runs (4 to 26 atoms): 13 to 61 s each on 16 vCPUs (AMD EPYC).", "r²SCAN+rVV10 single point of a molecule in our DFT code, with a search for lower electronic states, 3 runs (4 to 22 atoms): 29 to 63 s each on 8 vCPUs (AMD EPYC).", "rev-vdW-DF2 single point of a molecule in our DFT code, with a search for lower electronic states, 2 runs (4 to 22 atoms): 18 to 40 s each on 8 vCPUs (AMD EPYC).", "RPBE single point of a molecule in our DFT code, with a search for lower electronic states, 2 runs (4 to 22 atoms): 10 to 18 s each on 8 vCPUs (AMD EPYC).", "HSE06-D3(BJ) single point of a molecule in our DFT code, with a search for lower electronic states (22 atoms): 15 s on one H200.", "ωB97M-V single point of a molecule in our DFT code, with a search for lower electronic states (22 atoms): 21 s on one H200.", "r²SCAN+rVV10 single point of a molecule in our DFT code, with a search for lower electronic states, 2 runs (26 atoms): 45 to 69 s each on 16 vCPUs (AMD EPYC, Intel Xeon 6975P-C).", "rev-vdW-DF2 single point of a molecule in our DFT code, with a search for lower electronic states (26 atoms): 74 s on 16 vCPUs (Intel Xeon).", "RPBE single point of a molecule in our DFT code, with a search for lower electronic states (26 atoms): 22 s on 16 vCPUs (AMD EPYC).", "HSE06-D3(BJ) single point of a molecule in our DFT code, with a search for lower electronic states (26 atoms): 11 s on one H100.", "ωB97M-V single point of a molecule in our DFT code, with a search for lower electronic states (26 atoms): 20 s on one H100.", "HSE06-D3(BJ) single point of a molecule in our DFT code, with a search for lower electronic states (4 atoms): 20 s on 8 vCPUs (AMD EPYC).", "ωB97M-V single point of a molecule in our DFT code, with a search for lower electronic states (4 atoms): 63 s on 8 vCPUs (AMD EPYC)."]}